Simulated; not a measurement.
{"formula": "FePd4Zn3", "space_group": "P4/mmm", "property": "altermagnetism and spin splitting", "method": {"name": "r²SCAN", "program": "dft", "known_error": "Its classing of a given order agreed with a second analysis for all 137 antiferromagnets in our tests, so it is as sure as the calculated order and structure."}, "notes": ["The remaining notes are on the crystal's structure and ground state.", "r²SCAN puts the magnetic metals Cr, Fe and Co too low in energy beside many of their compounds, so one that has been made can seem unstable, most of all where that element is among its competing phases.", "r²SCAN can give a metal moments that are too large, or that the real one lacks, and can choose the wrong order."], "structure": {"cell": {"a": 2.843, "c": 13.744}, "sites": [["Fe", "1a", 0, 0, 0], ["Pd", "2h", 0.5, 0.5, 0.1267], ["Pd", "2h", 0.5, 0.5, 0.3757], ["Zn", "1b", 0, 0, 0.5], ["Zn", "2g", 0, 0, 0.2511]], "relaxed_in": "r²SCAN", "starting_structure": "a calculated one from the Alexandria database"}, "values": {"is_altermagnet": false, "largest_spin_moment_within_a_sphere_μB": 3.36}, "ground_state": {"method": "r²SCAN", "program": "dft", "energy_above_hull_meV_per_atom": 18, "magnetic_order": "antiferromagnetic"}, "notes_on_the_results": {"notes": ["In the calculated order, spins are parallel out to 12.72 Å, and opposed in all of the Fe–Fe pairs at 13.74 Å and in all at 14.04 Å. The real crystal's pattern can be another.", "It isn't an altermagnet, since a translation takes one spin's atoms to the other's, which makes the two spins' bands the same at every k-point. None of the orders that were searched is one."]}}